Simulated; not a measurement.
{"formula": "Ba2AmMoO6", "space_group": "C2/m", "property": "magnetic ground state among collinear orders", "method": {"name": "r²SCAN+U (U = 2.7 eV on Mo)", "program": "dft", "known_error": "On oxides and halides with a U in our tests, it told rightly whether a magnet has a net moment or is an antiferromagnet in 158 of 184, missed measured ordered moments by 0.3 μB on average, and gave an order to 10 of 11 that really have none."}, "notes": ["The moments are spins alone, and a site's is that within a sphere whose radius is about 0.4 of its atom's shortest bond. That holds only a third to three quarters of a 4d or 5d ion's spin.", "A label such as O3 counts that element's sites, in the structure's order.", "The values with spin–orbit coupling rest on a further run, with no atom moved and the spins started along c. All the others leave it out.", "The crystal's structure is within 0.1 Å of space group I4/m.", "Nearly all the compounds of Am from which the hull is built are copies of like elements' compounds, so a missing competing phase is likelier than usual.", "A partly filled 5f shell has several states in r²SCAN, and a calculation can end in one that is up to 0.1 eV per atom above the lowest, with another gap and another ranking of the magnetic orders. In our tests against measurement, r²SCAN bound trivalent americium too weakly, by about 0.8 eV for each Am atom, and tetravalent by 0.4. So it can make americium divalent where it really isn't.", "The moments on americium are the spins alone, without the orbital moment. In trivalent americium, the usual kind, the orbital moment cancels the spin, so americium may really have no moment.", "r²SCAN puts the filled 5f levels of americium too high and the empty ones too low, which can close a gap.", "The ground state's two gaps alone don't show whether spin–orbit coupling has inverted the bands."], "caution": "Some of these results are doubtful; see the notes after them.", "values": {"magnetic_order": "antiferromagnetic", "kind_of_order_is_decided_in_this_method": true, "net_moment_μB_per_formula_unit": 0.0, "site_moments_μB": {"Am": [5.12, -5.12], "Mo": [0.68, -0.68], "O3": [0.05, -0.05], "O2": [0.05, -0.05]}, "with_spin_orbit": {"sizes_of_spin_moments_μB": {"Am": 4.86, "Mo": 0.73}}, "without_it_on_the_same_k_points": {"sizes_of_spin_moments_μB": {"Am": 5.11, "Mo": 0.68}}, "list_of_orders": [{"order": "the ground state's order (spins opposed in half of the Am–Mo pairs at 4.21 Å and none at 4.33 Å)", "energy_meV_per_magnetic_atom": -15.6}, {"order": "parallel spins", "energy_meV_per_magnetic_atom": 0}, {"order": "spins opposed in half of the Am–Mo pairs at 4.21 Å and all at 4.33 Å", "energy_meV_per_magnetic_atom": 17.1}, {"order": "Am opposed to Mo (spins opposed in all of the Am–Mo pairs at 4.21 Å and all at 4.33 Å) (0.4 μB on Mo)", "energy_meV_per_magnetic_atom": 46}]}, "structure": {"cell": {"a": 8.427, "b": 8.654, "c": 5.953, "beta": 134.91}, "sites": [["Ba", "4g", 0, 0.2485, 0], ["Am", "2c", 0, 0, 0.5], ["Mo", "2d", 0, 0.5, 0.5], ["O", "4h", 0, 0.2649, 0.5], ["O", "4i", 0.2256, 0, 0.0251], ["O", "4i", 0.3094, 0, 0.5704]], "relaxed_in": "r²SCAN+U (U = 2.7 eV on Mo)", "starting_structure": "a guess, made by putting other elements into another crystal's structure, with its cell estimated from like compounds, by learned potentials and a fit to DFT's volumes"}, "ground_state": {"method": "r²SCAN+U", "program": "dft", "energy_above_hull_meV_per_atom": 11}, "notes_on_the_results": {"notes": ["By their coarse meshes of k-points, the list's energies can be several meV off.", "The crystal's relaxation began in space group P-1 with 10 atoms in the primitive cell, and ended within 0.03 Å of the higher symmetry of space group C2/m.", "Two compounds that might be among its lowest competing phases, AmMo₅O₈ (structure by analogy, space group P2_1/c, with 56 atoms in its primitive cell) and Am₄Mo₄O₁₁ (structure by analogy, space group Pbam, with 76 atoms in its primitive cell), went uncalculated, so the energy above the hull may be too low.", "Spins are opposed in half of the Am–Mo pairs at 4.21 Å and in none at 4.33 Å. The spins form alternating (001) layers, 4.2 Å apart. The pairs that O bridges at over 140° are Am–O–Mo at 4.21 Å (163 to 164°), half opposed; and Am–O–Mo at 4.33 Å (180°), all parallel.", "This is the lowest state found from 18 collinear starts. The list's distances and energies, per Am or Mo atom, are from rougher runs with fewer k-points, on one structure close to the final one. With the two compared states relaxed and with the full k-points, this state lies 12.9 meV per Am or Mo atom below parallel spins. The list leaves out further states, from +43 up.", "The electrons with a U may settle in several states, and this is the lowest that a search found in this cell.", "The crystal comes out as a metal with its U, which suits insulators: a U favours moments, and an order of charges or orbitals that would open a gap can be missed."]}}